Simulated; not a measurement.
{"step": "RuOF4* + Zn* → RuOF3* + ZnF*", "face": "Ru(0001)", "about": "Part of a network of reactions for the thermal atomic layer deposition of Ru on itself. The slab was cut from the crystal at rev-vdW-DF2's lattice (a = 2.711, c = 4.276 Å), and is 6.4 Å thick, with its lowest 50% of atoms held. In rev-vdW-DF2's tests of this slab with Cl, CO and an adatom, a finer k-mesh than the energies' moved an energy of adsorption by up to 0.01 eV (0.5%), a wider cell (where the site was the same) by 0.01 eV (0.6%), and more held layers by 0.07 eV (3.3%), where the percentages are of those energies' mean size.", "method": "Plane-wave PAW DFT in our DFT code. rev-vdW-DF2 made the structures and vibrations, from starts that learned potentials proposed, and r²SCAN+rVV10, optB88-vdW and RPBE are single points on those structures. optB88-vdW is close kin to rev-vdW-DF2, so their agreement shows little, and RPBE has no dispersion, so it binds large fragments too weakly. A star marks what is adsorbed. Each fragment is alone in its cell on a clean face, where a film that grows is crowded and rough. Energies are electronic, with no zero-point energy unless they say so. The slab is Ru64, with its lowest 32 atoms held, in a cell of 1.02 nm² by 22.5 Å, with a dipole correction. Its k-mesh is 2×2 shifted for structures and 3×3 shifted for energies, which are extrapolated from a Gaussian smearing of 0.2 eV. Each energy had a search for lower electronic states. rev-vdW-DF2's also tested for a magnet, and the other methods have spin only where it found one. Wavenumbers are with the slab held still, so by the reduced mass the stretch of a bond to one of its atoms is too low, by up to about half where that atom is much the lighter. Reactants and products are each at their lowest found, and apart, from runs that aren't among those timed here. For a metal complex that any cycle doses, a whole silane, H2, O2, O3 and N2O, that is only among the forms in which it lands from the gas. Atoms count as bonded within 1.22 times the sum of their covalent radii plus 0.1 Å, and hollows of different stacking aren't told apart.", "search": "The learned potential PET-MAD began 18 scans and 40 guesses with the bonds half made, and refined the lowest, which it also tried at 24 other places. Another learned potential climbed from 32 copies of the lowest tops. DFT tried 2 of the lowest paths, and a lower one may exist. Moves between sites and conformers are taken to be faster than the step. One calculator jumped between all these structures, which is the likely cause of any warning on its trajectory's energy.", "known_errors": ["Against 15 barriers of small molecules on Ru, Rh, Ir and NiAl, derived from measurements (three are those of functionals that match molecular beams, one of them RPBE), the mean absolute error was 0.41 eV (46% of the mean size) in rev-vdW-DF2, 0.50 (55%) in r²SCAN+rVV10, 0.35 (39%) in optB88-vdW and 0.16 (18%) in RPBE. On average rev-vdW-DF2 put the 7 from the gas 0.56 eV (77%) too low, the 5 splittings on the surface 0.29 eV (31%) too low and the 3 recombinations 0.28 eV (22%) too high. In rev-vdW-DF2, 29 differences between them of over 0.2 eV (0.87 on average) were 58% off, and 86% had the right sign. So rev-vdW-DF2 missed our pass mark (0.2 eV and 25%, with differences under 50% off and 85% right in sign). RPBE met it. Trends between faces are barely tested. No measured case had a halogen, a precursor or a large ligand, or was on Mo or a silicide.", "In all 26 whole reactions that were checked against tabulated enthalpies (of metal halides, carbonyls and RuO₄), all four methods put the way from the gaseous precursor to the film too far uphill, by a mean 1.6 to 1.9 eV a molecule (47% to 57% of the mean size). Their spread doesn't show this error, and how it's shared among the steps is unknown.", "A random 162 steps were searched again on PET-MAD alone, about three times as hard and from another seed. In rev-vdW-DF2 its top was over 0.1 eV lower (about 14% of a typical barrier) in 24, and that much higher in 11. Only 10 of the lower ones were converged saddles that lead to the products, and those were at most 0.5 eV lower.", "As a test of the program alone, VASP made r²SCAN+rVV10 single points on the same structures for 1099 steps of smaller fragments without spin. Its barriers differed from our DFT code's by a mean 0.004 eV (0.6% of their mean size), and by at most 0.03."], "outcome": "The top is a saddle that was converged on DFT's forces, with a negative curvature along its mode. DFT relaxations from its two sides gave the structures before and after it. Those could stop at 0.05 eV/Å, so either may be a shelf and no true minimum. It's the highest point of a path of several stages, not all of which DFT followed.", "top_above_the_reactants_eV": {"rev-vdW-DF2": -0.02, "r²SCAN+rVV10": -0.01, "optB88-vdW": -0.05, "RPBE": -0.01, "range": "0.04 eV, of values near zero (0.04 eV without RPBE)"}, "reaction_energy_eV": {"rev-vdW-DF2": -0.53, "r²SCAN+rVV10": -0.54, "optB88-vdW": -0.55, "RPBE": -1.02, "range": "0.49 eV, 74% of their mean size (0.02 eV without RPBE)", "signs": "agree"}, "rates": {"about": "By transition-state theory, at kT/h over the highest in free energy of the top and the two sides, with no tunnelling, diffusion or count of equivalent paths. Where two fragments meet, a constant is per site, and is to be multiplied by both coverages. The adsorbate's atoms vibrate harmonically on a rigid slab, with imaginary modes and those under 50 cm⁻¹ raised to that, which understates the entropy of what is loosely bound.", "°C": [200, 300, 400], "forward": {"rev-vdW-DF2_zero_point_change_to_the_top_eV": -0.02, "rev-vdW-DF2_prefactor_over_the_top_at_300_°C_per_s": "3.0e+12", "log10_rate_constant_per_s": {"rev-vdW-DF2": [12.8, 12.8, 12.7], "r²SCAN+rVV10": [12.8, 12.7, 12.7], "optB88-vdW": [13.0, 13.0, 13.0], "RPBE": [12.8, 12.7, 12.7], "range": [0.2, 0.3, 0.3], "range_without_RPBE": [0.2, 0.3, 0.3]}}, "backward": {"rev-vdW-DF2_zero_point_change_to_the_top_eV": 0.0, "rev-vdW-DF2_prefactor_over_the_top_at_300_°C_per_s": "8.1e+10", "log10_rate_constant_per_s": {"rev-vdW-DF2": [5.5, 6.5, 7.1], "r²SCAN+rVV10": [5.3, 6.3, 7.0], "optB88-vdW": [5.5, 6.5, 7.2], "RPBE": [0.2, 2.1, 3.4], "range": [5.3, 4.4, 3.8], "range_without_RPBE": [0.2, 0.2, 0.2]}}}, "in_rev-vdW-DF2": {"apart": {"RuOF4*": "Ru to 3 Ru; F to 1 Ru (×3); O to 2 Ru", "Zn*": "Zn to 3 Ru", "RuOF3*": "Ru to 2 Ru; F to 1 Ru (×2); O to 1 Ru", "ZnF*": "Zn to 3 Ru"}, "along_the_path": {"before": {"eV_against_the_top_on_the_structures_mesh": -0.04, "parting_Ru1–F2_Å": 2.06, "forming_F2–Zn7_Å": 2.88, "bonded": "Ru to 3 Ru; F to 1 Ru (×3); O to 2 Ru; Zn to 3 Ru"}, "top": {"eV_against_the_top_on_the_structures_mesh": 0.0, "parting_Ru1–F2_Å": 2.1, "forming_F2–Zn7_Å": 2.19, "bonded": "Ru to 3 Ru; F to 1 Ru (×3); O to 2 Ru; Zn to 2 Ru"}, "after": {"eV_against_the_top_on_the_structures_mesh": -0.27, "parting_Ru1–F2_Å": 2.1, "forming_F2–Zn7_Å": 1.9, "bonded": "Ru to 3 Ru; F to 1 Ru (×2); O to 2 Ru; Zn to 3 Ru"}}, "at_the_top": {"bonds_to_the_slab_Å": {"Ru1–Ru(s)": [2.48, 2.64, 2.73], "F2–Ru(s)": [2.29], "F3–Ru(s)": [2.17], "F5–Ru(s)": [2.1], "O6–Ru(s)": [2.0, 2.14], "Zn7–Ru(s)": [2.55, 2.6]}, "own_bonds_Å": {"Ru1–F2": 2.1, "Ru1–F3": 2.1, "Ru1–F4": 1.9, "Ru1–F5": 2.0, "Ru1–O6": 2.02, "F2–Zn7": 2.19}, "bader_charge_e": -1.4, "bader_charges_e": {"Ru1": 1.39, "F2": -0.67, "F3": -0.62, "F4": -0.54, "F5": -0.59, "O6": -0.84, "Zn7": 0.47}, "work_function_eV": {"clean": 5.3, "with_it": 5.97}, "d_band_centre_of_the_bonded_atoms_when_clean_eV": -1.46, "largest_move_of_a_slab_atom_Å": 0.11, "wavenumbers_cm-1": "21i 68 74 83 113 142 156 158 168 186 207 242 293 305 332 347 359 380 471 498 589", "structure_Å": "Ru1 0.00 0.00 2.04; F2 0.72 1.95 2.33; F3 -1.84 1.00 2.05; F4 -0.26 -0.14 3.92; F5 1.83 -0.82 2.17; O6 -0.67 -1.84 1.56; Zn7 0.31 4.09 2.15; Ru(s) -1.10 -0.74 -0.06; Ru(s) 1.76 -0.70 0.07; Ru(s) 0.35 1.73 0.08; Ru(s) -2.37 1.62 0.04; Ru(s) 0.34 -3.02 0.08; Ru(s) 1.73 4.02 -0.02; Ru(s) -1.05 4.03 -0.01"}}, "notes": ["In optB88-vdW the top lies below the reactants or the products, so the barrier is only the rise to the higher of those."], "run_times": ["a search for a fragment's poses with the learned potential PET-MAD (70 atoms): 624 s on 16 vCPUs (AMD EPYC).", "a search for a step's saddles with the learned potential PET-MAD (71 atoms): 1,508 s on 16 vCPUs (Intel Xeon).", "rev-vdW-DF2 search for a saddle and its ends in our DFT code, with the learned potential PET-MAD choosing the steps, 2 runs (71 atoms): 809 to 2,849 s each on 16 vCPUs (Intel Xeon).", "rev-vdW-DF2 relaxation of a slab in our DFT code (64 atoms): 29 s on 16 vCPUs (AMD EPYC).", "rev-vdW-DF2 single point on a slab in our DFT code, with a search for lower electronic states, 3 runs (64 to 71 atoms): 16 to 920 s each on 16 vCPUs (AMD EPYC, Intel Xeon).", "r²SCAN+rVV10 single point on a slab in our DFT code, with a search for lower electronic states, 2 runs (64 to 71 atoms): 130 to 135 s each on 16 vCPUs (AMD EPYC).", "optB88-vdW single point on a slab in our DFT code, with a search for lower electronic states, 2 runs (64 to 71 atoms): 32 to 69 s each on 16 vCPUs (AMD EPYC).", "RPBE single point on a slab in our DFT code, with a search for lower electronic states, 2 runs (64 to 71 atoms): 24 to 39 s each on 16 vCPUs (AMD EPYC).", "searches for saddles and their ends with a learned potential, and not DFT (71 atoms): 23 s on one shared H100.", "rev-vdW-DF2 force constants of an adsorbate by finite differences in our DFT code, 2 runs (71 atoms): 374 to 1,064 s each on 16 vCPUs (AMD EPYC, Intel Xeon)."]}